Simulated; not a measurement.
{"formula": "CuGaCrO4", "space_group": "P4_122", "property": "effective masses", "method": {"name": "r²SCAN+U without spin–orbit coupling or phonons, as the bare bands' conductivity masses, averaged over each edge's carriers at 300 K", "program": "The DFT code and BoltzTraP2 26.3.1"}, "notes": ["A carrier's mass is the harmonic mean over directions.", "The distance to the next band is the least at one k-point, among the states within 0.1 eV of the edge.", "A density-of-states mass is that of one band with both spins which would hold as many carriers.", "The moments are held in their order, which a real crystal may have lost at 300 K. Another order, even of nearly the same energy, can halve or double a heavy mass.", "These masses can depend strongly on the U, and with the same U two codes differed by a quarter in one of our tests. Real carriers in such a crystal may hop as small polarons, which are left out.", "Coordinates of k are in the reciprocal axes of the conventional cell.", "The remaining notes are on the crystal's structure and ground state.", "r²SCAN binds monovalent Cu in oxides too weakly against divalent Cu and the metal, by about 0.1 eV for each Cu atom in our test against measurement. So it makes Cu₂O unstable against CuO and Cu, though the real one is stable.", "r²SCAN+U can choose the wrong magnetic order, or give one to a crystal that really has none."], "caution": "Some of these results are doubtful; see the notes after them.", "structure": {"cell": {"a": 6.039, "c": 7.821}, "sites": [["Cu", "4c", 0.2522, 0.2522, 0.375], ["Ga", "4a", 0, 0.2491, 0], ["Cr", "4b", 0.5, 0.2509, 0], ["O", "8d", 0.0349, 0.2508, 0.7491], ["O", "8d", 0.2513, 0.4655, 0.0014]], "relaxed_in": "r²SCAN+U (U = 1 eV on Cr)", "starting_structure": "a calculated one from the Open Quantum Materials Database"}, "values": {"electron_mass_mₑ": 5.5, "electron_masses_by_direction_mₑ": {"in the ab plane": 6.0, "along c": 4.8}, "electron_density_of_states_mass_mₑ": 7.7, "effective_density_of_conduction_states_at_300_K_per_cm3": 5.4e+20, "conduction_bottom_at": "near k = (0, 0, 0.08)", "distance_to_the_next_conduction_band_of_its_spin_eV": 0.0, "distance_to_the_conduction_bottom_of_the_other_spin_eV": 2.64, "hole_mass_mₑ": 5.2, "hole_masses_by_direction_mₑ": {"in the ab plane": 5.6, "along c": 4.6}, "hole_density_of_states_mass_mₑ": 7.7, "effective_density_of_valence_states_at_300_K_per_cm3": 5.3e+20, "valence_top_at": "near k = (0, 0, 0.08)", "distance_to_the_next_valence_band_of_its_spin_eV": 0.0, "distance_to_the_valence_top_of_the_other_spin_eV": 0.57}, "ground_state": {"method": "r²SCAN+U", "program": "dft", "energy_above_hull_meV_per_atom": 44, "magnetic_order": "ferrimagnetic"}, "notes_on_the_results": {"notes": ["Two bands of one spin meet at the conduction bottom, to within 5 meV.", "The gap of these bands, 0.40 eV, is well under HSE06's, 2.36, but HSE06 can overstate the gaps of such compounds, so either may be the nearer.", "The real crystal may be a metal, without these band edges.", "The remaining notes are on the crystal's structure and ground state.", "The crystal has moments on Cu, which has no U, and in our tests on such compounds the gap in r²SCAN+U was typically a third of HSE06's."], "on_the_method": {"known_error": "We have no test on magnets or on bands as narrow as its electrons' and holes', whose masses depend strongly on the functional and the U, and whose real carriers often hop as small polarons."}}, "run_times": {"this_property": ["r²SCAN+U single point with band energies, 6 runs (28 atoms, 150 k-points, spin-polarised): from 28 s (bands at 2 k-points) to 5.1 min (bands at 320 k-points) on 16 vCPUs, summing to 11 min.", "BoltzTraP2, band interpolation and Boltzmann transport (28 atoms, 13 bands, 296 irreducible k-points): 7 s on 4 vCPUs (Intel Xeon).", "Together these used 3.1 vCPU-hours."]}}